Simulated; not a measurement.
{"formula": "Y4MgIr", "space_group": "F-43m", "property": "optical response and colour of a metal", "method": {"name": "r²SCAN", "program": "dft", "known_error": "In our tests on 21 metals, its reflectance near 633 nm missed the measured one by 4 percentage points in the median, but by 19 to 28 in copper, TiN and AuAl₂, and in an earlier test by 38 in VN."}, "notes": ["The spectrum is that of independent particles, without local fields or spin–orbit coupling. The free electrons' damping isn't calculated, but taken as 0.1 eV. The transitions between bands are smeared by 0.1 eV, and their lifetimes, which would smooth peaks and dips, are left out.", "A reflectance is a flat surface's at normal incidence, and the colour is that of its mirror reflection in daylight. They and ε are means over polarisations. The film is free-standing and has that mean ε, and the sunlight is AM1.5G. The sphere is far smaller than the wavelength, and a value for a range is a mean over photon energy. The dip is the lowest clear local minimum from 390 to 750 nm, and its place is only rough.", "The lowest plasmon is taken as the first energy at which ε₁ rises through zero with an ε₂ under 2, or under 5 if that zero is sharp. The strongest peak of energy loss can lie far higher. Over 8 eV ε₁ often grazes zero, so the plasmon can be many eV wide, and another zero could have counted. Its energy hasn't been tested against measurement."], "structure": {"cell": {"a": 13.793}, "sites": [["Y", "16e", 0.0953, 0.0953, 0.0953], ["Y", "24f", 0.3124, 0, 0], ["Y", "24g", 0.5616, 0.25, 0.25], ["Mg", "16e", 0.3288, 0.3288, 0.3288], ["Ir", "16e", 0.8906, 0.8906, 0.8906]], "relaxed_in": "r²SCAN", "starting_structure": "a calculated one from the Materials Project"}, "values": {"unscreened_plasma_energy_of_free_electrons_eV": 1.35, "lowest_plasmon_eV": 12.14, "interband_onset_eV": null, "reflectance_percent": {"450 nm": 57, "550 nm": 57, "633 nm": 53, "650 nm": 53}, "permittivity_at_633_nm": {"ε1": 0.38, "ε2": 19}, "dip_in_reflectance": {"wavelength_nm": 620, "reflectance_percent": 53}, "interband_ε2": {"0.5 eV": 71, "0.75 eV": 40, "1 eV": 39, "1.25 eV": 27, "1.5 eV": 20, "2 eV": 19, "3 eV": 9.5, "5 eV": 5.0}, "colour_CIELAB": {"L*": 80, "a*": -3, "b*": 0, "C*": 3}, "sunlight_absorbed_by_an_opaque_piece_percent": 42, "daylight_through_a_10_nm_film_percent": 23, "absorption_of_a_small_sphere_in_water_um2_per_um3": {"400 to 700 nm": 18, "700 to 1350 nm": 5.9}, "mean_interband_ε2_from_800_to_2500_nm": 36}, "ground_state": {"method": "r²SCAN", "program": "dft", "energy_above_hull_meV_per_atom": 1, "magnetic_order": "none"}, "notes_on_the_results": {"notes": ["The mean ε₁ first rises through zero at 0.80 eV, but with an ε₂ of 39 that is too damped to count as a plasmon. The lowest zero that is sharp, or has little loss, is the plasmon at 12.14 eV.", "Up to 8 eV, the mean ε₂ of the transitions between bands has a local peak of 5.5 at 5.8 eV. It is already over 1 at 0.3 eV, the lowest energy that is looked at, so no onset is given. A clear window, in which it stays under 1 just above the plasmon, is looked for only where the plasmon lies under 5 eV.", "The absorption of a small sphere of it in water has no strong, clear peak between 0.5 and 5 eV, but rises to 100 μm² per μm³ by 5 eV. The sphere's plasmon needs ε₁ near −3.5 and a small ε₂."]}, "run_times": {"this_property": ["r²SCAN single point with independent-particle optics (24 atoms, 5×5×5 k-mesh, 422 bands, k·p interpolation between the k-points): 4.3 min on 4 vCPUs (Intel Xeon)."]}}